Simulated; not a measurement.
{"formula": "Li3CeBi2", "space_group": "P-3m1", "property": "lattice thermal conductivity", "of": {"temperature_K": 300}, "method": {"name": "the phonons' Boltzmann equation with three-phonon, four-phonon and isotope scattering but none by spins, and wave-like tunnelling between branches, on forces from r²SCAN", "program": "The DFT code, phono3py 4.13 and FourPhonon 1.3, with our own scripts for the force constants", "known_error": "In our test of r²SCAN near 300 K on 44 crystals that are bonded in three dimensions, it lay typically 13% above single crystals' measured values and 50% above polycrystals', and one in ten was off by a factor of 2. None of those was a metal or a magnet, or held hydrogen."}, "notes": ["The conductivity is a mean over directions, for the perfect lattice as it is at 0 K, whether or not that survives to this temperature.", "The strongest bonds set the cubic forces' share, which says little of a loosely held atom.", "The carriers' medians are weighted by the heat that each mode carries, and that of the free path needn't be the product of the other two. These medians follow whichever modes still carry the heat, so more scattering can raise them.", "Branches are counted from the lowest at each wavevector.", "The phonons' mesh has 2,025 wavevectors, and a listed mode's share of the heat is that of all its equivalent wavevectors together. The modes nearest Γ also stand for the longer waves that the mesh misses, so their shares, and those of the lowest frequencies, depend on the mesh. The four-phonon rates are sampled at random, so the lifetime and share of a mode that is scattered mostly that way can be far off.", "Tunnelling between branches is in the conductivity, and is left out of the shares of the heat and of the medians.", "The grains' walls are taken to scatter every phonon. The values by axis within one grain include tunnelling.", "The heat capacity and the diffusivity too are the vibrations' alone.", "Wavevectors q are in the reciprocal axes of the conventional cell.", "The vibrations are calculated without spin–orbit coupling, which can shift them with such heavy atoms.", "The remaining notes are on the crystal's structure and ground state.", "r²SCAN leaves the 4f electron of trivalent Ce at the Fermi level, which can make an insulator a metal. A partly filled 4f shell has several states in r²SCAN, and a calculation can end in one that is up to 0.1 eV per atom above the lowest.", "The ground state's two gaps alone don't show whether spin–orbit coupling has inverted the bands.", "In our tests on intermetallic compounds and pnictides of trivalent Ce, HSE06 narrowed the gap in over a third, and widened it in most others. So the gap in r²SCAN can be too wide as well as too narrow.", "With spin–orbit coupling a gap in r²SCAN is usually too narrow, unless the bands are inverted, so it needn't be nearer the real one than the gap without.", "r²SCAN can choose the wrong magnetic order, or give one to a crystal that really has none."], "caution": "Some of these results are doubtful; see the notes after them.", "values": {"conductivity_W_per_m_K": 4.4, "conductivity_by_axis_W_per_m_K": {"a": 4.6, "b": 4.6, "c": 4.0}, "isotopically_pure_conductivity_W_per_m_K": 4.4, "conductivity_in_100_nm_grains_W_per_m_K": 2.9, "conductivity_by_axis_within_one_100_nm_grain_W_per_m_K": {"a": 3.2, "b": 3.2, "c": 2.2}, "frequency_below_which_heat_is_carried_in_100_nm_grains_cm-1": {"50%": 47, "90%": 77}, "percent_of_heat_by_the_lowest_three_branches_in_100_nm_grains": 78, "lattice_thermal_diffusivity_mm2_per_s": 2.8, "isochoric_heat_capacity_MJ_per_m3_K": 1.58, "heat_carriers": {"median_free_path_nm": 50, "median_speed_km_per_s": 1.7, "median_lifetime_ps": 28, "percent_of_heat_capacity_that_carries_half_the_heat": 2.0}, "frequency_below_which_heat_is_carried_cm-1": {"50%": 42, "90%": 71}, "percent_of_heat_by_frequency_cm-1": {"0 to 20": 12, "20 to 30": 12, "30 to 40": 23, "40 to 50": 21, "50 to 60": 14, "60 to 70": 8, "70 to 80": 5, "80 to 90": 1, "over 90": 4}, "percent_of_heat_by_branch": {"1": 28, "2": 28, "3": 28, "4": 4, "5": 5, "6": 2, "7 to 18": 4}, "modes_that_carry_the_most_heat": [{"branch": 3, "at": "q = (0, 0, 1/9)", "equivalent_wavevectors": 2, "frequency_cm-1": 16, "speed_km_per_s": 3.3, "lifetime_ps": 240, "percent_of_heat": 3.0}, {"branch": 2, "at": "q = (0, 1/15, 1/9)", "equivalent_wavevectors": 6, "frequency_cm-1": 15, "speed_km_per_s": 2.2, "lifetime_ps": 130, "percent_of_heat": 1.9}, {"branch": 3, "at": "q = (1/15, 1/15, 1/9)", "equivalent_wavevectors": 12, "frequency_cm-1": 35, "speed_km_per_s": 3.1, "lifetime_ps": 33, "percent_of_heat": 1.6}, {"branch": 3, "at": "q = (1/15, 0, 0)", "equivalent_wavevectors": 6, "frequency_cm-1": 19, "speed_km_per_s": 3.5, "lifetime_ps": 34, "percent_of_heat": 1.5}, {"branch": 3, "at": "q = (1/15, 0, 2/9)", "equivalent_wavevectors": 6, "frequency_cm-1": 35, "speed_km_per_s": 3.0, "lifetime_ps": 62, "percent_of_heat": 1.3}, {"branch": 3, "at": "q = (1/15, 0, 1/9)", "equivalent_wavevectors": 6, "frequency_cm-1": 21, "speed_km_per_s": 3.0, "lifetime_ps": 47, "percent_of_heat": 1.3}, {"branch": 1, "at": "q = (1/15, 1/15, 1/9)", "equivalent_wavevectors": 12, "frequency_cm-1": 20, "speed_km_per_s": 2.3, "lifetime_ps": 45, "percent_of_heat": 1.2}, {"branch": 3, "at": "q = (1/15, 1/15, 0)", "equivalent_wavevectors": 6, "frequency_cm-1": 31, "speed_km_per_s": 3.1, "lifetime_ps": 45, "percent_of_heat": 1.1}], "heat_capacity_weighted_anharmonic_linewidth_percent_of_frequency": 2.1, "that_linewidth_without_four_phonon_scattering_percent": 1.0, "cubic_forces_at_classical_thermal_displacements_percent_of_harmonic": 21, "four_phonon_percent_of_heat_carrying_phonons_scattering": 25, "tunnelling_percent_of_conductivity": 2}, "structure": {"cell": {"a": 4.716, "c": 7.541}, "sites": [["Li", "1a", 0, 0, 0], ["Li", "2d", "1/3", "2/3", 0.1429], ["Ce", "1b", 0, 0, 0.5], ["Bi", "2d", "1/3", "2/3", 0.754]], "relaxed_in": "r²SCAN", "starting_structure": "a measured one from the Crystallography Open Database"}, "ground_state": {"method": "r²SCAN", "program": "dft", "energy_above_hull_meV_per_atom": 0, "magnetic_order": "antiferromagnetic"}, "notes_on_the_results": {"notes": ["The force constants were fitted to the forces in 62 randomly displaced supercells, without the long-range forces of Born charges, which couldn't be calculated.", "The forces are those of the antiferromagnetic state that was calculated, at 0 K. Its spins then have less symmetry than the crystal, so the fit averages the force constants over their domains, and misses the harmonic forces by 1.8%. Heat that the spins carry is left out, and so is their scattering of phonons. That scattering would lower the lattice's part, above all where the spins are disordered. In our test at 300 K, MnF₂, MnO and MnTe, and NiO and Fe₂O₃ with a U, came out at 0.7 to 1.4 times their measured conductivities, but Cr₂O₃ at 3.4 times.", "The conductivity would be 43% higher without four-phonon scattering, and 1% higher in the relaxation-time approximation.", "Our own correction for the longest sound waves, which phono3py's mesh samples poorly, gives 6% of the conductivity.", "By the fitted force constants, the lowest optical mode at Γ is 64 cm⁻¹, moving the atoms mostly perpendicular to c, with 98% of its kinetic energy on Bi; and the lowest mode of the waves that double the cell, at A, is 34 cm⁻¹, moving the atoms mostly perpendicular to c, with 70% of its kinetic energy on Bi and 29% on Ce. Under 40 cm⁻¹ the fit can be off by tens of cm⁻¹, and can hide a weak instability. A mode can be low because its atoms are heavy, so these shares needn't show which atom is held most loosely.", "The fitted force constants give no imaginary phonon.", "Its harmonic spectrum, by frozen waves, isn't settled, since shifts of the atoms by about 0.003 Å changed the energy or the moments by more than harmonic forces allow. So its stability isn't known, and the same may have spoilt the numbers here."]}, "run_times": {"this_property": ["Drawing of randomly displaced supercells: 1 s on 4 vCPUs (AMD EPYC).", "r²SCAN single point, 66 runs (spin-polarised): from 20 s (36 atoms, 2×2×2 k-mesh) to 1.7 min (60 atoms, 2×2×2 k-mesh) on 16 vCPUs, summing to 51 min.", "PBEsol+U single point, 4 runs (12 atoms, spin-polarised): from 9 s (24 k-points, light settings) to 2.2 min (36 k-points) on 4 vCPUs (AMD EPYC), summing to 3.2 min.", "PBEsol+U single point (12 atoms, 320 k-points, spin-polarised): 29 s on 16 vCPUs (AMD EPYC).", "PBEsol+U search for the lowest filling of the orbitals, 2 runs (12 atoms, 12 k-points, spin-polarised, light settings): 20 s to 2.4 min each on 4 vCPUs (AMD EPYC).", "PBEsol+U relaxation (12 atoms, 144 k-points, spin-polarised, 6 steps): 65 s on 16 vCPUs (AMD EPYC).", "PBEsol+U single point with band energies, 2 runs (12 atoms, 320 k-points, spin-polarised): 45 s (bands at 224 k-points) and 51 s (bands at 26 k-points) on 16 vCPUs (AMD EPYC).", "phono3py and FourPhonon, phonon Boltzmann transport with three-phonon scattering and randomly sampled four-phonon processes, after a fit of force constants to given forces (6 atoms, 2,025 three-phonon q-points): 2.8 min on 16 vCPUs (Intel Xeon).", "Together these used 16 vCPU-hours."]}}